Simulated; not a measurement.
{"material": "amorphous SiO₂/largely crystalline HfO₂ with an oxide layer of 75% Dy and 25% Ba", "family": "dipole layers between amorphous silica and largely crystalline hafnia", "design": {"dopant": "Dy", "codopant": "Ba", "share": 25}, "added_cations_1e14_per_cm2": {"Ba": 1.81, "Dy": 5.44}, "method": "Learned potentials made this structure. NEP89 quenched the two films, and PET-MAD relaxed them, and then, with every mass set to 25 u, melted the middle of the stack at 5000 K, held it at 3200 K for 4.5 ps, cooled it to 1400 K in 9 ps and then to 100 K, and relaxed it. r²SCAN in our DFT code at 500 eV (PAW, Γ point, dipole correction) then relaxed it for up to 12 steps, towards 0.12 eV/Å. Atoms tagged 0 stayed where the potentials put them, and those tagged 2 moved as one body. The undoped stacks' and crystalline oxides' values were calculated beforehand in our DFT code, with the same PAW files. A threshold shift is the vacuum step of a blank, which is the same stack with a layer of HfO₂, less this stack's. The learned potential is poor for open 4f shells, so it melted Y in place of Dy, and only the DFT relaxation tells the two apart. There Dy is trivalent, with its 4f electrons held in the core, so their levels are left out of the gap.", "check_against_measurements": "This method missed its check: for six elements, differences between mean shifts were 0.32 V off, where 0.25 was allowed and predicting no change gives 0.44. That supports a large change's direction, and not its size. The other quantities are unchecked. No measured shift was compared for Ba. Measured with Dy alone, in other stacks: about −0.25 V from a 1 nm cap, of which an unknown share reached the interface (Van Elshocht et al., Journal of Vacuum Science and Technology B 27, 209, 2009).", "limits": "There is no silicon channel, gate metal or fixed charge, and the layer was put at the interface by hand. The potentials have no explicit long-range electrostatics. PET-MAD's energies favour large dipoles more than r²SCAN's do, so it probably exaggerates differences between layers. The slab's free faces can set its gap. The melt's height is fixed by an assumed volume for each oxide, which the added thickness mostly repeats.", "note": "This is one small glass. Its step scatters from glass to glass by 0.6 to 1.2 V, depending on the layer, so only the mean of many is a prediction. A state's shares are as our DFT code divides it among the atoms, and another division would give other shares.", "caution": "Some of these results are doubtful; see the notes after them.", "zero_of_the_shifts": "The blank only adds HfO₂ to HfO₂, which should shift nothing, yet its vacuum step lies 0.26 ± 0.05 V from that of the stack with no layer, for an unknown cause. So the zero of these shifts is unsure by about that much, and those from the blank were mostly more negative than the measured ones.", "threshold_shift_of_all_cells_V": {"mean": -0.667, "standard_error": 0.075, "cells": 128, "mean_from_the_stack_with_no_layer": -0.402}, "r2SCAN": {"vacuum_step_hafnia_less_silica_eV": -1.421, "slab_gap_eV": 4.034, "highest_filled_state_shares": {"O": 0.93, "Si": 0.0, "Hf": 0.04, "Dy": 0.01, "Ba": 0.03}, "lowest_empty_state_shares": {"O": 0.42, "Si": 0.0, "Hf": 0.56, "Dy": 0.02, "Ba": 0.0}, "threshold_shift_V": -0.138, "largest_force_left_eV_per_angstrom": 0.096, "dopants": {"Ba": {"effective_coordination_number": 4.69, "oxygen_bond_angstrom": 2.71, "share_of_its_oxygens_on_Si": 0.2, "share_of_its_oxygens_on_Hf": 0.7}, "Dy": {"effective_coordination_number": 4.56, "oxygen_bond_angstrom": 2.204, "share_of_its_oxygens_on_Si": 0.48, "share_of_its_oxygens_on_Hf": 0.64}}, "Si_O_Si_bridges": 41, "oxygens_on_one_Si": 15, "O_O_bonds": 0}, "structure_from_the_learned_potentials": {"cell_angstrom": [10.5, 10.5, 29.0], "elements": "O O Si O O O O Si Si O O Si O O O Si O O Si Si Si O O Si O O O Si O O Si Si O O O O O Si Si O O O Si Si O O Si O O Si O O O O O O O O O Si O Si Si O O O O Si Si O O Si O Hf O Hf O Hf Hf O O Hf Hf O O O O Hf O O O O O O O Hf O Hf O Hf O Hf O O Hf O O Hf O O O Hf O Hf O O O O O Hf O O O Hf O O O O Hf Hf O Hf Hf Hf O O O Hf O O O O O Hf O Dy Dy Dy O Ba Dy O O Dy O O O O O Ba Dy O O", "tags": "0111010001010011100100100000110011000100101011101110101000011010111101111122111211212222112221121111121221112222222211111211121212211212222112221111111111111111111", "positions_angstrom": [[2.293, 9.936, 7.0], [7.249, 10.235, 10.216], [5.483, 7.797, 11.429], [2.718, 5.595, 10.487], [10.026, 10.475, 7.206], [0.21, 8.362, 14.422], [7.614, 9.796, 5.897], [3.198, 8.731, 6.406], [0.568, 2.601, 8.474], [3.065, 1.529, 12.053], [9.346, 1.275, 5.109], [4.33, 1.794, 11.09], [1.461, 1.271, 8.481], [9.196, 4.045, 5.24], [5.508, 9.443, 14.366], [6.876, 6.16, 9.495], [6.883, 8.487, 11.957], [6.15, 9.936, 8.052], [1.002, 10.329, 7.9], [8.564, 4.686, 15.854], [3.392, 6.002, 7.282], [3.493, 7.612, 7.559], [9.636, 5.966, 15.662], [0.441, 7.893, 5.606], [5.853, 1.203, 6.091], [0.282, 7.858, 7.248], [1.754, 5.787, 7.349], [6.083, 5.442, 6.548], [7.755, 7.571, 9.599], [4.482, 0.594, 9.991], [0.398, 6.431, 8.058], [9.341, 2.633, 6.03], [7.44, 4.692, 9.929], [4.005, 3.23, 10.384], [2.081, 8.043, 5.334], [0.166, 2.857, 6.932], [4.703, 9.292, 5.924], [3.042, 4.254, 9.582], [6.062, 10.117, 6.436], [10.09, 9.16, 5.025], [3.541, 7.69, 15.08], [6.029, 2.026, 8.552], [5.751, 5.135, 14.841], [9.2, 10.286, 5.8], [0.844, 9.469, 9.289], [1.594, 3.688, 9.142], [0.578, 9.262, 10.842], [9.614, 5.577, 7.462], [2.376, 0.107, 14.177], [4.954, 7.945, 14.329], [9.769, 2.434, 9.369], [6.267, 6.156, 7.991], [4.456, 7.765, 12.683], [4.55, 5.86, 6.081], [1.082, 10.348, 11.926], [10.116, 6.56, 5.094], [7.469, 5.895, 5.775], [5.995, 3.833, 6.552], [8.076, 2.392, 7.009], [5.674, 10.091, 9.566], [5.05, 8.688, 10.152], [9.087, 5.544, 5.886], [1.831, 0.972, 12.918], [3.85, 4.76, 8.252], [1.518, 7.978, 11.334], [0.837, 5.787, 12.366], [5.805, 6.316, 10.795], [1.359, 6.333, 10.974], [6.465, 2.39, 7.034], [0.821, 2.068, 13.448], [0.378, 6.446, 9.654], [7.932, 8.761, 10.718], [8.103, 3.241, 18.992], [8.038, 1.467, 19.91], [4.586, 0.536, 21.966], [8.078, 1.798, 23.545], [2.889, 9.821, 20.305], [1.207, 5.879, 19.93], [4.438, 3.474, 19.685], [6.324, 2.949, 23.974], [8.263, 2.964, 11.902], [6.224, 0.724, 13.754], [9.824, 4.384, 22.442], [10.037, 1.908, 19.85], [4.585, 5.786, 21.96], [9.831, 0.507, 23.919], [1.074, 0.541, 21.961], [4.58, 7.045, 23.542], [8.151, 0.78, 14.176], [9.973, 7.006, 19.427], [9.833, 8.199, 23.972], [8.081, 8.514, 22.158], [4.582, 8.513, 22.153], [7.997, 0.15, 18.509], [4.361, 7.337, 18.088], [4.578, 1.798, 23.545], [7.223, 7.091, 19.459], [2.729, 8.698, 18.443], [6.133, 4.727, 20.27], [7.417, 4.76, 12.112], [4.115, 10.138, 17.997], [1.075, 1.799, 23.544], [1.046, 2.092, 17.865], [1.075, 3.265, 22.152], [1.077, 7.049, 23.538], [4.276, 4.806, 15.347], [0.976, 5.026, 18.066], [10.216, 6.846, 17.37], [6.334, 0.508, 23.916], [4.578, 3.26, 22.15], [2.827, 5.756, 23.904], [9.83, 9.636, 22.445], [8.073, 5.791, 21.961], [2.826, 4.379, 22.44], [8.075, 3.264, 22.154], [1.069, 5.789, 21.958], [6.93, 4.732, 15.926], [5.918, 1.901, 19.804], [6.212, 9.452, 20.302], [8.4, 8.79, 19.276], [2.804, 4.518, 20.375], [2.828, 8.196, 23.97], [2.6, 7.26, 19.917], [4.688, 0.29, 19.757], [9.943, 4.554, 20.286], [6.328, 5.756, 23.918], [9.724, 9.729, 20.384], [6.328, 8.198, 23.975], [1.279, 0.89, 19.586], [6.333, 9.631, 22.448], [8.086, 0.541, 21.963], [10.116, 3.403, 18.254], [8.086, 5.269, 19.655], [6.326, 4.383, 22.444], [9.358, 3.262, 16.21], [9.825, 2.95, 23.972], [2.828, 0.507, 23.912], [8.079, 7.046, 23.546], [2.827, 2.948, 23.97], [1.173, 9.976, 18.23], [3.205, 1.82, 19.653], [1.08, 8.516, 22.148], [9.824, 5.757, 23.914], [2.831, 9.632, 22.445], [9.48, 9.017, 11.109], [9.741, 6.603, 13.57], [5.12, 7.077, 20.067], [3.324, 5.91, 16.878], [9.037, 8.425, 17.406], [3.457, 1.956, 16.286], [9.29, 2.531, 13.746], [8.789, 5.244, 17.723], [8.375, 6.403, 12.03], [7.772, 2.334, 9.864], [5.924, 4.578, 13.342], [1.629, 7.455, 17.203], [6.006, 6.79, 14.713], [4.115, 4.105, 17.945], [5.702, 1.68, 11.946], [9.943, 10.392, 16.11], [2.109, 8.539, 13.647], [5.488, 1.834, 15.01], [8.607, 4.57, 14.049]]}, "structure_after_r2SCAN": {"cell_angstrom": [10.5, 10.5, 29.0], "elements": "O O Si O O O O Si Si O O Si O O O Si O O Si Si Si O O Si O O O Si O O Si Si O O O O O Si Si O O O Si Si O O Si O O Si O O O O O O O O O Si O Si Si O O O O Si Si O O Si O Hf O Hf O Hf Hf O O Hf Hf O O O O Hf O O O O O O O Hf O Hf O Hf O Hf O O Hf O O Hf O O O Hf O Hf O O O O O Hf O O O Hf O O O O Hf Hf O Hf Hf Hf O O O Hf O O O O O Hf O Dy Dy Dy O Ba Dy O O Dy O O O O O Ba Dy O O", "tags": "0111010001010011100100100000110011000100101011101110101000011010111101111122111211212222112221121111121221112222222211111211121212211212222112221111111111111111111", "positions_angstrom": [[2.293, 9.936, 7.0], [7.231, 10.262, 10.214], [5.462, 7.821, 11.395], [2.699, 5.616, 10.482], [10.026, 10.475, 7.206], [0.122, 8.406, 14.319], [7.614, 9.796, 5.897], [3.198, 8.731, 6.406], [0.568, 2.601, 8.474], [3.002, 1.565, 12.006], [9.346, 1.275, 5.109], [4.287, 1.819, 11.066], [1.461, 1.271, 8.481], [9.196, 4.045, 5.24], [5.495, 9.471, 14.325], [6.881, 6.178, 9.481], [6.873, 8.484, 11.925], [6.15, 9.936, 8.052], [1.002, 10.329, 7.9], [8.383, 4.758, 15.748], [3.392, 6.002, 7.282], [3.493, 7.612, 7.559], [9.437, 6.046, 15.521], [0.441, 7.893, 5.606], [5.853, 1.203, 6.091], [0.282, 7.858, 7.248], [1.754, 5.787, 7.349], [6.083, 5.442, 6.548], [7.736, 7.605, 9.544], [4.45, 0.629, 9.961], [0.398, 6.431, 8.058], [9.341, 2.633, 6.03], [7.404, 4.685, 9.879], [3.991, 3.264, 10.38], [2.081, 8.043, 5.334], [0.166, 2.857, 6.932], [4.703, 9.292, 5.924], [3.026, 4.274, 9.577], [6.062, 10.117, 6.436], [10.09, 9.16, 5.025], [3.473, 7.751, 15.02], [6.029, 2.026, 8.552], [5.592, 5.17, 14.727], [9.2, 10.286, 5.8], [0.848, 9.456, 9.271], [1.581, 3.701, 9.136], [0.555, 9.264, 10.815], [9.614, 5.577, 7.462], [2.345, 0.112, 14.124], [4.896, 7.994, 14.28], [9.789, 2.421, 9.39], [6.267, 6.156, 7.991], [4.422, 7.796, 12.637], [4.55, 5.86, 6.081], [1.046, 10.361, 11.89], [10.116, 6.56, 5.094], [7.469, 5.895, 5.775], [5.995, 3.833, 6.552], [8.076, 2.392, 7.009], [5.659, 10.14, 9.555], [5.032, 8.738, 10.142], [9.087, 5.544, 5.886], [1.789, 0.985, 12.877], [3.85, 4.76, 8.252], [1.494, 7.985, 11.315], [0.783, 5.804, 12.356], [5.774, 6.347, 10.74], [1.335, 6.339, 10.97], [6.465, 2.39, 7.034], [0.773, 2.063, 13.439], [0.356, 6.443, 9.651], [7.909, 8.776, 10.679], [7.842, 3.3, 18.799], [7.767, 1.538, 19.751], [4.288, 0.598, 21.801], [7.78, 1.86, 23.38], [2.622, 9.888, 20.138], [0.949, 5.96, 19.78], [4.164, 3.541, 19.55], [6.026, 3.011, 23.809], [8.19, 2.975, 11.87], [6.173, 0.769, 13.728], [9.526, 4.446, 22.278], [9.773, 1.961, 19.681], [4.288, 5.848, 21.795], [9.533, 0.569, 23.754], [0.777, 0.603, 21.796], [4.282, 7.107, 23.377], [8.099, 0.871, 14.113], [9.737, 7.088, 19.252], [9.536, 8.261, 23.807], [7.784, 8.576, 21.994], [4.285, 8.575, 21.988], [7.672, 0.207, 18.375], [4.123, 7.395, 17.956], [4.281, 1.86, 23.38], [6.98, 7.139, 19.241], [2.486, 8.768, 18.274], [5.859, 4.801, 20.109], [7.33, 4.77, 12.06], [3.854, 10.226, 17.828], [0.778, 1.861, 23.379], [0.825, 2.154, 17.731], [0.777, 3.327, 21.987], [0.78, 7.111, 23.374], [4.105, 4.873, 15.215], [0.746, 5.113, 17.913], [10.018, 6.934, 17.213], [6.037, 0.57, 23.752], [4.28, 3.322, 21.985], [2.53, 5.818, 23.739], [9.533, 9.698, 22.28], [7.776, 5.853, 21.796], [2.529, 4.441, 22.275], [7.778, 3.326, 21.989], [0.772, 5.851, 21.794], [6.752, 4.713, 15.801], [5.652, 1.967, 19.691], [5.868, 9.449, 20.146], [8.152, 8.843, 19.07], [2.521, 4.584, 20.216], [2.53, 8.258, 23.805], [2.334, 7.334, 19.745], [4.42, 0.358, 19.598], [9.668, 4.623, 20.113], [6.031, 5.818, 23.753], [9.432, 9.793, 20.217], [6.03, 8.26, 23.81], [1.019, 0.947, 19.435], [6.036, 9.693, 22.283], [7.788, 0.603, 21.798], [9.891, 3.468, 18.118], [7.805, 5.313, 19.471], [6.029, 4.445, 22.279], [9.214, 3.343, 16.064], [9.528, 3.012, 23.807], [2.53, 0.569, 23.747], [7.782, 7.108, 23.381], [2.529, 3.01, 23.805], [0.908, 10.024, 18.092], [2.948, 1.887, 19.506], [0.783, 8.578, 21.983], [9.527, 5.819, 23.749], [2.534, 9.694, 22.28], [9.46, 9.021, 11.076], [9.634, 6.668, 13.451], [4.891, 7.171, 19.924], [3.107, 5.97, 16.736], [8.836, 8.512, 17.221], [3.325, 2.036, 16.149], [9.244, 2.61, 13.698], [8.575, 5.305, 17.548], [8.336, 6.381, 11.858], [7.779, 2.354, 9.836], [5.767, 4.65, 13.218], [1.418, 7.54, 17.0], [5.919, 6.816, 14.661], [3.865, 4.172, 17.81], [5.647, 1.696, 11.932], [9.834, 10.445, 15.945], [2.04, 8.556, 13.585], [5.406, 1.888, 14.953], [8.453, 4.64, 13.934]]}, "notes_on_the_results": {"known_limit": "Where our DFT code holds a lanthanide's 4f shell in the core, it uses pslibrary's PAW files with an added f projector. That projector was set by agreement with VASP, so a repeat in VASP isn't wholly independent. "}, "run_times": ["melt and quench of 2 cells with the learned potential PET-MAD, 64 runs (163 atoms): 2,041 to 4,757 s each on 4 vCPUs (AMD EPYC, Intel Xeon).", "r²SCAN relaxation in our DFT code, 128 runs (163 atoms): 119 to 1,450 s each on 16 vCPUs (AMD EPYC, Intel Xeon).", "HSE06 single point in our DFT code, 4 runs (163 atoms): 458 to 1,595 s each on 16 vCPUs (AMD EPYC, Intel Xeon)."]}